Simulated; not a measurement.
{"formula": "MnAl2I6Br2", "space_group": "C2/m", "property": "relaxed structure and formation energy", "method": {"name": "r²SCAN+U+rVV10 (U = 1.7 eV on Mn)", "program": "our DFT code", "known_error": "On oxides and halides with a U in our tests, it missed measured formation enthalpies by 0.03 eV per atom and volumes by 2% on average. Its competing phases and elements may have used any of our builds. Put on one zero, their energies agreed within 0.13 meV per atom in nine of ten, but about one magnetic run in fifty ended in another state."}, "notes": ["A learned potential took the relaxation's first steps, and DFT finished it. No distortion of lower symmetry was looked for, except any that an order of spins or orbitals brings, so the crystal may be unstable against one.", "The values with spin–orbit coupling rest on a further run, with no atom moved and the spins started along c. All the others leave it out. In our tests on six compounds, our DFT code and VASP differed by 0.01 eV per atom on average in the coupling's effect on the formation energy.", "The hull is built from a list of measured and predicted phases of these elements, in the same method. Most of those were relaxed by a learned potential and then loosely by DFT, which in a few left the potential's cell as it was.", "The energies of the metals with a U, and of O₂, F₂ and Cl₂, each have a shift that is fitted to measured formation enthalpies.", "A label such as I1 counts that element's sites, in the structure's order.", "Our list of phases has no other structure of this formula, so none was compared.", "Its gap is called direct or indirect in the zone of the magnetic cell, which is twice as large as the crystal's primitive cell and folds its bands.", "In our tests on five chlorides and bromides, the gap in r²SCAN with a U was up to 1.5 eV too narrow.", "r²SCAN+U+rVV10 can choose the wrong magnetic order, or give one to a crystal that really has none."], "structure": {"cell": {"a": 12.924, "b": 9.865, "c": 6.843, "beta": 99.04}, "sites": [["Mn", "2a", 0, 0, 0], ["Al", "4i", 0.1983, 0, 0.6706], ["I", "4i", 0.1944, 0, 0.2956], ["I", "8j", 0.0975, 0.2031, 0.7827], ["Br", "4i", 0.3708, 0, 0.8047]], "relaxed_in": "r²SCAN+U+rVV10 (U = 1.7 eV on Mn)", "before_relaxation": {"source": "a calculated one from the Open Quantum Materials Database", "space_group": "C2/m", "cell": {"a": 13.007, "b": 10.865, "c": 6.902, "beta": 94.98}, "sites": [["Mn", "2a", 0, 0, 0], ["Al", "4i", 0.1988, 0, 0.6485], ["I", "4i", 0.1939, 0, 0.2758], ["I", "8j", 0.0972, 0.1851, 0.7766], ["Br", "4i", 0.3682, 0, 0.7672]]}}, "values": {"formation_energy_eV_per_atom": -0.876, "energy_above_hull_meV_per_atom": 16, "band_gap_eV": 3.23, "gap_is_direct": false, "least_direct_gap_eV": 3.36, "density_g_per_cm3": 3.97, "volume_Å3_per_atom": 39.17, "magnetic_order": "antiferromagnetic", "kind_of_order_is_decided_in_this_method": true, "net_moment_μB_per_formula_unit": 0.0, "formation_energy_with_spin_orbit_eV_per_atom": -0.861, "band_gap_with_spin_orbit_eV": 3.14, "dimensions_of_bonding": 1, "is_polar": false, "nearest_neighbours_Å": {"Al–Br": 2.27, "Al–I": 2.56, "Mn–I": 2.9}, "neighbours": {"Mn": "6 I (4 at 2.90 and 2 at 2.97 Å) [MnI₆ octahedron]", "Al": "1 Br at 2.27 Å and 3 I (1 at 2.56 and 2 at 2.57 Å) [AlBrI₃ tetrahedron, angles 102 to 113°]", "I1": "1 Al at 2.56 Å and 1 Mn at 2.97 Å (Al–I–Mn 124°)", "I2": "1 Al at 2.57 Å and 1 Mn at 2.90 Å (Al–I–Mn 84°)", "Br": "1 Al at 2.27 Å"}, "shortest_distances_of_other_pairs_Å": {"Mn–Al": 3.67}, "lowest_mixture_of_other_formulas": [{"formula": "MnAl2I8", "space_group": "C2/m", "share_of_atoms": 0.667, "formation_energy_eV_per_atom": -0.769, "structure_is_from": "OQMD"}, {"formula": "AlBr3", "space_group": "C2/m", "share_of_atoms": 0.242, "formation_energy_eV_per_atom": -1.246, "structure_is_by_analogy": true}, {"formula": "MnI2", "space_group": "P-3m1", "share_of_atoms": 0.091, "formation_energy_eV_per_atom": -0.848, "structure_is_from": "the Materials Project"}], "energy_above_that_mixture_meV_per_atom": 16}, "notes_on_the_results": {"notes": ["Through its 6 I, Mn shares edges with 2 Al, and corners with 2 Al. Through its 3 I and 1 Br, Al shares an edge with 1 Mn, and a corner with 1 Mn.", "The strongest bonds, judged by their lengths, form chains, and the shortest contact between those is Br–Br at 3.94 Å.", "The formation energy is relative to Mn's fitted energy, fcc Al, solid I₂ and solid Br₂.", "The AlBr₃ in the mixture lies 26 meV per atom below a measured form, which is in space group P2_1/c (COD 1557154).", "Occupations of the d shells' natural orbitals, out of 1 for each spin, with U = 1.7 eV on Mn: Mn, majority 1.00 × 5 and minority 0.12, 0.10, 0.02 × 2, 0.01."]}, "run_times": {"relaxation_and_ground_state": ["The learned potential PET-OMat, first guess at the structure, which DFT may not use (11 atoms): 8 s on 4 vCPUs (AMD EPYC).", "Our DFT code, r²SCAN+U+rVV10 single point, 6 runs (11 atoms, spin-polarised): from 11 s (24 k-points, light settings) to 27 s (32 k-points, light settings) on 4 vCPUs (Intel Xeon), summing to 2.0 min.", "Our DFT code, r²SCAN+U+rVV10 single point, 9 runs (spin-polarised, light settings): from 8 s (22 atoms, 12 k-points) to 13 s (22 atoms, 32 k-points) on 16 vCPUs (AMD EPYC), summing to 97 s.", "Our DFT code, r²SCAN+U+rVV10 relaxation, 5 runs (spin-polarised): from 9 s (11 atoms, 24 k-points, 2 steps) to 26 s (22 atoms, 48 k-points, 2 steps) on 16 vCPUs (AMD EPYC), summing to 88 s.", "Our DFT code, r²SCAN+U+rVV10 single point with band energies, 3 runs (22 atoms, spin-polarised): from 14 s (8 k-points, bands at 12 k-points) to 45 s (48 k-points, bands at 42 k-points) on 16 vCPUs (AMD EPYC), summing to 93 s.", "Our DFT code, r²SCAN+U+rVV10+SOC single point with band energies (22 atoms, 8 k-points, bands at 12 k-points): 38 s on 16 vCPUs (AMD EPYC).", "Together these used 93 vCPU-minutes."]}}